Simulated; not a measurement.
{"film": "RuAl", "face": "RuAl(100)", "precursor": "Ru(chd)(CO)3", "co_reactants": ["Al(CH3)3"], "abbreviations": {"chd": "1,3-cyclohexadiene, C6H8", "C6H6": "benzene, C6H6"}, "about": "A calculated cycle of thermal atomic layer deposition (ALD), in growth on one face of the film itself, so it says nothing of nucleation on another material. Its values are calculated, and use a measurement only where they say so. The precursor and the process may never have been tried, and volatility wasn't calculated. * marks an adsorbed species, (g) a gas and (s) a solid. Formulas show which atoms are joined, and no multiple bonds.", "caveat": "In rev-vdW-DF2's tests of this slab with Cl, CO and an adatom, a finer k-mesh than the energies' moved an energy of adsorption by up to 0.02 eV (0.9%), a wider cell (where the site was the same) by 0.02 eV (0.9%), and more held layers by 0.02 eV (1.2%), where the percentages are of those energies' mean size.", "series": ["Thermal ALD on RuAl(100) with Al(CH3)3, in which the metal's precursor changes", "Thermal ALD on RuAl(100) from Ru(chd)(CO)3, in which the co-reactant changes", "Thermal ALD from Ru(chd)(CO)3 and Al(CH3)3, in which the film or its face changes"], "conditions": "Ru(chd)(CO)3 at 10 Pa for 2 s, then Al(CH3)3 at 100 Pa for 10 s, each followed by 5 s in vacuum. Single Al(CH3)3 units are in equilibrium with larger molecules, which are taken to land as such units with no barrier.", "method": {"slab": "The slab was cut from the crystal at rev-vdW-DF2's lattice (a = 2.993 Å), and is 8.8 Å thick, with its lowest 57% of atoms held and Al outermost. In rev-vdW-DF2 it had the lowest surface energy of 8 endings of 5 low-index faces that aren't polar, each in its smallest cell, at chemical potentials midway between those of the film's equilibria with its two neighbouring solids.", "dft": "Plane-wave PAW DFT in our DFT code. Each adsorbed fragment and each step was calculated alone on a slab about 11 to 14 Å wide. Learned potentials proposed poses and paths, and rev-vdW-DF2 gave the structures and the adsorbates' harmonic vibrations. r²SCAN+rVV10, optB88-vdW and RPBE are single points on those. optB88-vdW is close kin to rev-vdW-DF2, so their agreement shows little. RPBE has no dispersion, and can leave a molecule unbound on those structures, which acts as a false barrier to its landing, so its kinetics means little for bulky precursors.", "network": "The steps were listed by rule: the loss of each ligand, the scissions of small fragments, chosen transfers of H and of ligands, and the ways to volatile products. A step outside that list may be faster. A metal complex or silane that any of our cycles doses is taken only in the pose in which it lands, even where a step makes it on the face. Some have a form that is lower by 0.2 to about 2 eV, so such a step can be far too slow. A larger ligand breaks down only by the one or two routes that a rough search with the learned potential PET-MAD found easiest, and takes H in one order. That choice matters: for one Ru precursor, adding other cycles' carbon fragments cut the growth 7 to 600 times, and the precursor's own deposition thousands of times. The co-reactant by itself runs on all this cycle's steps, which depend on the precursor's ligands, so its own deposit, and whether growth counts as self-limited, can differ greatly between cycles on one face.", "rates": "Harmonic transition-state theory, on the adsorbates' own modes less a saddle's lowest, with those under 50 cm⁻¹ raised to that, and ideal gases with their full entropy. There's no tunnelling, and equivalent paths count once. Diffusion and a molecule's landing in its adsorbed state are assumed to have no barrier. An atom joins or leaves a solid, with no barrier, as a bare adatom. On a flat face a lone one usually lies well above the solid, so the last ligand may leave more easily at a real step or island. A metal atom can also do so with one of the face's O, as at a kink, and in a further run with one halogen. Either can give etching, which may or may not be real. Where DFT's layers of a compound film's own elements, or of Al or Zn, gather into islands, atoms also pass straight between those and the solids, which can speed etching as well as growth, though a step's values are a lone adatom's. Other atoms first have to leave theirs.", "simulation": "Our own mean-field rate equations, with 15 sites a nm² and nothing fitted to measurements, ran from the clean face for up to 100 cycles. Residues can go on building up for thousands, so even a growth that isn't marked as still changing may later fall, or stop. By-products never return, one with a metal, Si or B but no C or H leaves no faster than its vapour pressure in that functional allows (where it isn't also a reactant, and the calculated solids and 100 Pa of O2 can make it up; RPBE's is often many powers of ten above the others', and can give false etching), and the face keeps its structure. In a cycle, residues stay on top and block the face, and a solid that their chemical potentials favour is only noted. The precursor was also run by itself, on the steps that all its cycles on this face share, and once more with its metal's carbides, nitrides, oxides and phosphides free to grow and one atomic layer of the film within reach. Any carbon of its own can also become graphite, with no barrier, in a third such run, and in no other. In those three its own O, and its N except on a nitride, are crowded as its other fragments are. No other solid has a surface of its own, so the model can miss the growth of an oxide that ends a real window. The cycles ended sooner only where they repeated exactly, or were very slow to integrate. Any others are marked as still changing if their deposit varied by over 5% plus 0.005 atoms a nm² in the last 30, unless they swing. A swing's mean can depend on the time steps. The metal and each calculated compound of the film's two elements can grow, with no barrier to nucleation or to mixing, though a bare metal atom reaches a compound only through its pure solid, and one atomic layer of the earlier film can react in each cycle, or in the whole of a reactant's run by itself. Many windows rest on that depth. Bare foreign adatoms that are under 1e-20 a site name no solid, unless the face also holds islands of them, or bare carbon chains.", "crowding": "A fragment's binding weakens as in DFT's layers of it, or of one with the same two or more atoms other than H, and steeply beyond the densest, which a small cell can make too sharp for a large ligand. Any other, and NH3, is raised by the layer's spreading pressure times its van der Waals footprint, and if it's volatile by at most its binding. Any attraction in DFT's layers is left out, unless single atoms gather into islands. A gas with a calculated vapour pressure counts as volatile above 1e-4 Pa, a sharp switch that can itself start or stop the growth. Only this cycle's own layers lend their curves, so another cycle on this face may crowd the same fragment differently. A molecule that may lie on top of the layer takes almost no room, so one that evaporates slowly can pile up past a layer. A metal complex's saddle is raised as its reactants are, and any other by the mean of its two sides. There are no hydrogen bonds between unlike species, so NH3 and H2O are hindered too much. In 5678 of our rev-vdW-DF2 calculations of a fragment or a saddle in a layer of another, made after this rule was chosen, the mean rise was 0.52 eV, and 0.80 eV by this rule, whose mean error was 0.50 eV (77% of the rises' mean size). 40% of those layers were of O, CO, Cl or F, and 75% on pure metals. A full layer can jam, since a step's products need their whole size in it, which can give a false lack of growth. Growth can be very sensitive to those sizes: making one residue 7% smaller cut one cycle's a hundredfold, and giving fragments that differ only in H their own sizes, in place of one, moved some onsets by over 200 K, in several functionals alike. The model also assumes that H crowds only H, that bare metal atoms crowd only each other, that a co-reactant's own O, N, halogen, Si, B, Al or Zn species crowd only each other (but for O beside a halide or oxide precursor), and that all the rest crowd each other. In DFT's layers those groups do crowd each other. The assumption stands in for a real layer's defects and for reactions on top of it, so the groups' amounts can add up to more than a real face holds. One further run has a single group. Where a layer was calculated in two cells, and its lone fragment binds more strongly in the wider one than in the narrower, that gain is left out, as is any smaller repulsion."}, "checks_against_measurements": ["This model missed our pass mark against published processes (70% of each outcome right, and temperatures within 50 K, better than guessing their median and 75% in order). So did an earlier version, whose cases guided its changes. It ran at its own doses, on flat faces, and is fitted to no case, but wasn't built blind to any. Growth counted, self-limited or not, at any temperature that the paper tried, unless one foreign solid stayed favoured. The figures are rev-vdW-DF2's. Its new cases are too few for a pass. Of 6 processes that grew the metal, it grew it in 3, but all of those are just old cases with one more dose. In 6 that grew an oxide or a nitride, it grew no metal, but nothing else either. For 7 precursors, its temperatures of decomposition were a mean 219 K from the published ones (42% of the absolute temperature; +162 K with its sign), or 120 K (23%; +40 K) if their carbon can become graphite, against 85 K for guessing their median. Many of the published ones are only upper bounds, and one is disputed. On the old cases, which are no test of the changes, it grew the metal in 19 of the 24 that did (RPBE in 4, and rev-vdW-DF2 in 2 if every adsorbate crowds every other), and wrongly in 3 of the 11 that didn't. It was off by 78 K (16%; +58 K) in 18 lowest reported temperatures of growth, against 47 K for guessing, and by 267 K (50%; +255 K) in 8 of decomposition, or 126 K (24%; +37 K) with graphite, against 86 K. Temperatures outside 50 to 650 °C count as those ends, and without graphite 9 of the 15 precursors didn't decompose below 650 °C. Most of the processes that grew the metal burn the ligands of Ru, Rh or Ir, and none confirms the model's growth from a chloride, or of a silicide or an aluminide.", "Against the tabulated enthalpies of 26 whole reactions of 12 precursors (halides, carbonyls and RuO₄), for each molecule of precursor, the mean absolute error was 1.57 eV (47% of the mean size) in rev-vdW-DF2, 1.59 (47%) in r²SCAN+rVV10, 1.94 (57%) in optB88-vdW and 1.76 (52%) in RPBE. Every one was too far uphill in every method, so the methods' spread doesn't show this error. VASP repeated three of them in all but RPBE, and was a further 0.05 to 0.36 eV uphill (2% to 13% of the error). In rev-vdW-DF2, 93 differences between them of over 0.3 eV (5.1 on average) were 15% off, and 95% had the right sign. So rev-vdW-DF2 missed our pass mark (0.5 eV and 15%). For 3 that burn two precursors' ligands, the mean absolute error was 5.53 eV (8.9% of the mean size) in rev-vdW-DF2, 4.46 (7.1%) in r²SCAN+rVV10, 5.67 (9.1%) in optB88-vdW and 4.88 (7.8%) in RPBE. So rev-vdW-DF2 missed our pass mark (the same).", "Against 15 barriers of small molecules on Ru, Rh, Ir and NiAl, derived from measurements (three are those of functionals that match molecular beams, one of them RPBE), the mean absolute error was 0.41 eV (46% of the mean size) in rev-vdW-DF2, 0.50 (55%) in r²SCAN+rVV10, 0.35 (39%) in optB88-vdW and 0.16 (18%) in RPBE. On average rev-vdW-DF2 put the 7 from the gas 0.56 eV (77%) too low, the 5 splittings on the surface 0.29 eV (31%) too low and the 3 recombinations 0.28 eV (22%) too high. In rev-vdW-DF2, 29 differences between them of over 0.2 eV (0.87 on average) were 58% off, and 86% had the right sign. So rev-vdW-DF2 missed our pass mark (0.2 eV and 25%, with differences under 50% off and 85% right in sign). RPBE met it. Trends between faces are barely tested. No measured case had a halogen, a precursor or a large ligand, or was on Mo or a silicide.", "Against 9 binding energies of H, O and small molecules on Ru, Rh and Ir, derived from measurements, the mean absolute error was 0.33 eV (29% of the mean size) in rev-vdW-DF2, 0.49 (43%) in r²SCAN+rVV10, 0.33 (29%) in optB88-vdW and 0.29 (25%) in RPBE. In rev-vdW-DF2, all of them were too strong. RPBE's error is mostly that of NH₃ and two alkanes, which it binds too weakly or not at all. In rev-vdW-DF2, 7 differences between them of over 0.2 eV (0.61 on average) were 25% off, and 100% had the right sign. So rev-vdW-DF2 missed our pass mark (0.2 eV and 25%, with differences under 50% off and 85% right in sign). Trends between faces are barely tested. No measured case had a halogen, a precursor or a large ligand, or was on Mo or a compound."], "this_network": {"fragments": 71, "steps": {"with a saddle": 90, "with no saddle on their lowest proposed path": 2, "with an estimated top": 4}, "layers": 14}, "how_steps_are_given": "Each functional's list is the reaction energy and the barrier (electronic, in eV), and log10 of the rate constant per second at 200, 300 and 400 °C. All are for the bare face, and count from reactants that lie apart, so crowding changes them. A rate is the constant times each reactant's coverage, and a landing's is for one site at its dose's pressure. The bonds and the prefactor are rev-vdW-DF2's, and the prefactor goes with the electronic barrier at 300 °C. The lists of fastest steps rank only scissions, chosen transfers and desorption, and not additions or most other reverse steps, which may be faster.", "cycle": {"simulation": "rev-vdW-DF2's at 400 °C", "outcome": "unlimited growth, off the film's composition, with solid C favoured; the co-reactant by itself, from the clean face, goes on depositing its own metal", "its last cycle's balance for each Ru atom, to two figures, without traces but with side reactions, which an endless supply of gas can make huge": "Ru(chd)(CO)3(g) + 22 Al(CH3)3(g) → 0.1 Ru4Al13(s) + 0.58 RuAl6(s) + 17 Al(s) + 0.29 chd(g) + 0.71 C6H6(g) + 0.47 C2H2(g) + 3 CO(g) + 1.4 H2(g) + 63 CH3(g) + 0.52 CH4(g)", "route": "One closed route along that cycle's net flows, for one unit of RuAl6. Others run beside it, so its net reaction needn't be the balance. By rev-vdW-DF2's free energies, about 1e-2 Pa of each by-product would stop it, and the model lets none build up.", "net": {"reaction": "Ru(chd)(CO)3(g) + 6 Al(CH3)3(g) → RuAl6(s) + chd(g) + 3 CO(g) + 18 CH3(g)", "electronic energy, and free energy at 200, 300 and 400 °C with each gas at 1 bar, in eV": {"rev-vdW-DF2": [32.8, 21.57, 19.58, 17.62], "r²SCAN+rVV10": [29.79, 18.57, 16.58, 14.62], "optB88-vdW": [32.84, 21.62, 19.63, 17.67], "RPBE": [30.27, 19.04, 17.06, 15.1]}, "agreement": "The functionals agree on the sign at 300 °C, where they differ by up to 3.05 eV, or 17% of its mean size.", "by_other_methods": {"about": "Enthalpy at 298 K, partly from measurement. The gases and the solid's free atoms are in each method, in Gaussians, with rev-vdW-DF2's vibrations. The atoms condense by their elements' measured enthalpies of sublimation (CRC Handbook, 2000), and a compound forms from its elements in rev-vdW-DF2. It has no spin–orbit coupling, whose lowering of a heavy atom would put deposition further downhill. No rate or simulation uses it. Against the tabulated enthalpies of 12 reductions of gaseous halides and oxides by H₂, the mean absolute error was 0.46 eV (20% of the mean size) in ωB97M-V, 0.55 (23%) in ωB97M(2) and 0.35 (15%) in CCSD(T). So ωB97M-V missed our pass mark (0.5 eV and 15%). On the 26 reactions by which the slabs' methods were checked, the mean absolute error was 0.72 eV (21% of the mean size) in ωB97M-V, 0.85 (25%) in ωB97M(2) and 0.32 (9.4%) in CCSD(T). On the 3 that burn ligands, the mean absolute error was 1.68 eV (2.7% of the mean size) in ωB97M-V, 1.68 (2.7%) in ωB97M(2) and 0.32 (2.1%) in CCSD(T) (on the 1 that gave a value). No scored case had Rh or Ir.", "enthalpy_at_25_°C_eV": {"CCSD(T)": 30.01, "ωB97M-V": 30.96, "ωB97M(2)": 31.78}}}, "doses": [{"dose": "Ru(chd)(CO)3", "sum": "Ru(chd)(CO)3(g) → Ru(CO)2* + chd(g) + CO(g)", "steps": [{"step": "Ru(chd)(CO)3(g) → Ru(chd)(CO)3*", "rev-vdW-DF2": [-1.51, 0.0, 3.7, 3.7, 3.6], "r²SCAN+rVV10": [-1.51, 0.0, 3.7, 3.7, 3.6], "optB88-vdW": [-1.68, 0.0, 3.7, 3.7, 3.6], "RPBE": [0.05, 0.05, -3.4, -3.2, -3.1]}, {"step": "Ru(chd)(CO)3* → Ru(chd)(CO)2* + CO*", "note": "Its top is the highest of several saddles.", "rev-vdW-DF2": [-1.05, 0.59, 5.8, 6.8, 7.6], "r²SCAN+rVV10": [-1.01, 0.61, 5.6, 6.6, 7.4], "optB88-vdW": [-0.98, 0.63, 5.4, 6.5, 7.3], "RPBE": [-1.18, 0.87, 2.8, 4.4, 5.5], "bonds_at_the_saddle": "Ru–C 2.83 Å", "log10_prefactor": 12.0}, {"step": "Ru(chd)(CO)2* → Ru(CO)2* + chd*", "note": "Its lowest proposed path had no saddle. Any further barrier is the height of a pose on that path over the lowest one.", "rev-vdW-DF2": [-0.31, 0.77, 6.3, 7.7, 8.7], "r²SCAN+rVV10": [-0.04, 0.98, 4.0, 5.8, 7.0], "optB88-vdW": [-0.43, 0.62, 7.9, 8.9, 9.7], "RPBE": [-0.56, 0.61, 8.0, 9.1, 9.8], "log10_prefactor": 14.4}, {"step": "chd* → chd(g)", "rev-vdW-DF2": [1.75, 1.75, -0.1, 3.1, 5.3], "r²SCAN+rVV10": [1.69, 1.69, 0.6, 3.7, 5.8], "optB88-vdW": [1.82, 1.82, -0.8, 2.5, 4.8], "RPBE": [0.72, 0.72, 10.9, 12.2, 13.0], "log10_prefactor": 18.5}, {"step": "CO* → CO(g)", "rev-vdW-DF2": [0.86, 0.86, 6.8, 8.2, 9.2], "r²SCAN+rVV10": [0.86, 0.86, 6.7, 8.2, 9.1], "optB88-vdW": [0.88, 0.88, 6.6, 8.0, 9.0], "RPBE": [0.59, 0.59, 9.6, 10.5, 11.1], "log10_prefactor": 15.7}]}, {"dose": "Al(CH3)3", "sum": "6 Al(CH3)3(g) + Ru(CO)2* → RuAl6(s) + 2 CO(g) + 18 CH3(g)", "steps": [{"step": "Al(CH3)3(g) → Al(CH3)3*", "times": "6", "rev-vdW-DF2": [-1.49, 0.0, 5.0, 4.9, 4.9], "r²SCAN+rVV10": [-1.71, 0.0, 5.0, 4.9, 4.9], "optB88-vdW": [-1.47, 0.0, 5.0, 4.9, 4.9], "RPBE": [-0.55, 0.0, 4.2, 3.4, 2.9]}, {"step": "Al(CH3)3* → Al(CH3)2* + CH3*", "times": "6", "rev-vdW-DF2": [0.43, 0.95, 3.7, 5.4, 6.6], "r²SCAN+rVV10": [0.63, 1.13, 1.8, 3.8, 5.3], "optB88-vdW": [0.37, 0.91, 4.1, 5.8, 6.9], "RPBE": [0.24, 0.85, 4.7, 6.3, 7.3], "bonds_at_the_saddle": "Al–C 3.68 Å", "log10_prefactor": 13.7}, {"step": "Ru(CO)2* → Ru(CO)* + CO*", "rev-vdW-DF2": [1.45, 2.0, -8.7, -5.1, -2.5], "r²SCAN+rVV10": [1.65, 2.22, -11.1, -7.0, -4.2], "optB88-vdW": [1.36, 1.98, -8.6, -5.0, -2.4], "RPBE": [1.35, 2.21, -11.0, -7.0, -4.1], "bonds_at_the_saddle": "Ru–C 3.40 Å", "log10_prefactor": 12.5}, {"step": "Al(CH3)2* → Al(CH3)* + CH3*", "times": "6", "rev-vdW-DF2": [0.34, 0.6, 6.4, 7.4, 8.2], "r²SCAN+rVV10": [0.66, 0.93, 2.8, 4.5, 5.7], "optB88-vdW": [0.33, 0.55, 6.9, 7.9, 8.6], "RPBE": [0.27, 0.68, 5.5, 6.7, 7.6], "bonds_at_the_saddle": "Al–C 3.56 Å", "log10_prefactor": 12.7}, {"step": "Ru(CO)* → Ru* + CO*", "rev-vdW-DF2": [1.42, 1.91, -8.1, -4.6, -2.2], "r²SCAN+rVV10": [1.49, 1.99, -9.0, -5.4, -2.8], "optB88-vdW": [1.35, 1.91, -8.1, -4.6, -2.2], "RPBE": [1.37, 2.17, -10.9, -7.0, -4.2], "bonds_at_the_saddle": "Ru–C 3.42 Å", "log10_prefactor": 12.2}, {"step": "Al(CH3)* → Al* + CH3*", "times": "6", "rev-vdW-DF2": [-0.21, 0.18, 10.7, 11.0, 11.3], "r²SCAN+rVV10": [-0.04, 0.4, 8.4, 9.1, 9.6], "optB88-vdW": [-0.28, 0.11, 11.5, 11.7, 11.8], "RPBE": [-0.32, 0.21, 10.4, 10.8, 11.1], "bonds_at_the_saddle": "Al–C 2.97 Å", "log10_prefactor": 12.7}, {"step": "CO* → CO(g)", "times": "2", "values": "as above"}, {"step": "CH3* → CH3(g)", "times": "18", "rev-vdW-DF2": [2.35, 2.35, -8.4, -4.3, -1.4], "r²SCAN+rVV10": [2.12, 2.12, -5.9, -2.2, 0.3], "optB88-vdW": [2.38, 2.38, -8.7, -4.5, -1.6], "RPBE": [2.03, 2.03, -5.0, -1.5, 1.0], "log10_prefactor": 16.4}, {"step": "Ru* → Ru(s)", "reaction_energy_eV": {"rev-vdW-DF2": -1.54, "r²SCAN+rVV10": -1.83, "optB88-vdW": -1.37, "RPBE": -1.11}}, {"step": "4/13 Ru(s) + Al* → 1/13 Ru4Al13(s)", "times": "13/4", "reaction_energy_eV": {"rev-vdW-DF2": -1.43, "r²SCAN+rVV10": -1.78, "optB88-vdW": -1.38, "RPBE": -1.39}}, {"step": "1/11 Ru4Al13(s) + Al* → 4/11 RuAl6(s)", "times": "11/4", "reaction_energy_eV": {"rev-vdW-DF2": -0.8, "r²SCAN+rVV10": -1.06, "optB88-vdW": -0.71, "RPBE": -0.76}}]}]}, "competing_reactions": {"fastest_steps_of_each_reactant_and_ligand": {"Ru(chd)(CO)3*": [{"step": "Ru(chd)(CO)3* → Ru(chd)(CO)2* + CO*", "values": "as above"}, {"step": "Ru(chd)(CO)3* → Ru(cyclo[CH2CHCHCHCHCH])(CO)3* + H*", "rev-vdW-DF2": [-0.2, 0.97, 5.1, 6.7, 7.8], "r²SCAN+rVV10": [0.09, 1.05, 4.3, 6.0, 7.2], "optB88-vdW": [-0.24, 0.98, 5.0, 6.6, 7.7], "RPBE": [-0.09, 0.93, 5.5, 7.0, 8.1], "bonds_at_the_saddle": "C–H 1.65 Å", "log10_prefactor": 15.2}, {"step": "Ru(chd)(CO)3* → Ru(chd)(CO)3(g)", "rev-vdW-DF2": [1.51, 1.51, 3.4, 6.2, 8.1], "r²SCAN+rVV10": [1.51, 1.51, 3.4, 6.2, 8.1], "optB88-vdW": [1.68, 1.68, 1.6, 4.7, 6.8], "RPBE": [-0.05, 0.0, 13.0, 13.1, 13.1], "log10_prefactor": 19.5}], "Al(CH3)3*": [{"step": "Al(CH3)3* → Al(CH3)3(g)", "rev-vdW-DF2": [1.49, 1.49, 3.7, 6.3, 8.1], "r²SCAN+rVV10": [1.71, 1.71, 1.4, 4.4, 6.5], "optB88-vdW": [1.47, 1.47, 3.9, 6.5, 8.2], "RPBE": [0.55, 0.55, 13.0, 13.1, 13.1], "log10_prefactor": 19.4}, {"step": "Al(CH3)3* → Al(CH3)2* + CH3*", "values": "as above"}], "chd*": [{"step": "chd* → cyclo[CH2CHCHCHCHCH]* + H*", "rev-vdW-DF2": [0.14, 1.09, 3.0, 4.9, 6.2], "r²SCAN+rVV10": [0.38, 1.2, 1.8, 3.9, 5.4], "optB88-vdW": [0.06, 1.07, 3.3, 5.1, 6.4], "RPBE": [0.17, 1.1, 2.9, 4.8, 6.1], "bonds_at_the_saddle": "C–H 1.85 Å", "log10_prefactor": 14.5}, {"step": "chd* → chd(g)", "values": "as above"}], "CO*": [{"step": "CO* → CO(g)", "values": "as above"}, {"step": "CO* → C* + O*", "rev-vdW-DF2": [-0.47, 0.68, 4.5, 5.7, 6.5], "r²SCAN+rVV10": [-0.29, 0.87, 2.5, 4.0, 5.1], "optB88-vdW": [-0.59, 0.61, 5.3, 6.3, 7.0], "RPBE": [-0.27, 1.0, 1.1, 2.9, 4.1], "bonds_at_the_saddle": "C–O 2.13 Å", "log10_prefactor": 11.7}], "CH3*": [{"step": "CH3* → CH2* + H*", "rev-vdW-DF2": [0.78, 1.94, -7.1, -3.8, -1.4], "r²SCAN+rVV10": [1.02, 2.0, -7.7, -4.3, -1.8], "optB88-vdW": [0.7, 2.04, -8.2, -4.7, -2.2], "RPBE": [0.83, 2.09, -8.7, -5.1, -2.5], "bonds_at_the_saddle": "C–H 1.45 Å", "log10_prefactor": 13.3}, {"step": "CH3* → CH3(g)", "values": "as above"}]}, "the_precursor_alone": {"about": "One dose and purge of the precursor on the clean face at 400 °C, in rev-vdW-DF2's simulation.", "gases_given_off_less_taken_up_per_nm2": {"Ru(chd)(CO)3(g)": -3.6, "CO(g)": 3.3, "C6H6(g)": 3.0, "H2(g)": 2.4, "chd(g)": 0.58, "CH3(g)": 0.29, "CH4(g)": 0.043}, "left_on_each_nm2": {"O*": 0.37, "Ru(CO)*": 0.069}, "one_of_its_routes": "Ru(chd)(CO)3(g) → Ru(CO)2* + C6H6(g) + CO(g) + H2(g)", "steps": [{"step": "Ru(chd)(CO)3(g) → Ru(chd)(CO)3*", "values": "as above"}, {"step": "Ru(chd)(CO)3* → Ru(cyclo[CH2CHCHCHCHCH])(CO)3* + H*", "values": "as above"}, {"step": "Ru(cyclo[CH2CHCHCHCHCH])(CO)3* → Ru(CO)3* + cyclo[CH2CHCHCHCHCH]*", "rev-vdW-DF2": [-1.98, 0.07, 12.1, 12.3, 12.4], "r²SCAN+rVV10": [-1.94, 0.07, 12.1, 12.3, 12.4], "optB88-vdW": [-1.98, 0.06, 12.2, 12.3, 12.4], "RPBE": [-2.31, 0.02, 12.6, 12.7, 12.7], "bonds_at_the_saddle": "Ru–C 2.73 Å", "log10_prefactor": 12.9}, {"step": "cyclo[CH2CHCHCHCHCH]* → C6H6* + H*", "rev-vdW-DF2": [-0.07, 0.96, 4.8, 6.6, 7.8], "r²SCAN+rVV10": [-0.02, 0.88, 5.7, 7.2, 8.3], "optB88-vdW": [-0.11, 0.94, 5.0, 6.7, 7.8], "RPBE": [-0.12, 0.84, 6.1, 7.6, 8.6], "bonds_at_the_saddle": "C–H 1.70 Å", "log10_prefactor": 15.0}, {"step": "C6H6* → C6H6(g)", "rev-vdW-DF2": [1.11, 1.11, 5.1, 7.1, 8.5], "r²SCAN+rVV10": [1.0, 1.0, 6.4, 8.2, 9.4], "optB88-vdW": [1.15, 1.15, 4.8, 6.8, 8.3], "RPBE": [0.08, 0.08, 13.0, 13.1, 13.1], "log10_prefactor": 16.9}, {"step": "Ru(CO)3* → Ru(CO)2* + CO*", "rev-vdW-DF2": [0.96, 1.55, -3.7, -0.9, 1.1], "r²SCAN+rVV10": [1.18, 1.76, -6.0, -2.8, -0.6], "optB88-vdW": [0.87, 1.52, -3.4, -0.7, 1.2], "RPBE": [0.83, 1.77, -6.1, -2.9, -0.6], "bonds_at_the_saddle": "Ru–C 3.48 Å", "log10_prefactor": 12.7}, {"step": "CO* → CO(g)", "values": "as above"}, {"step": "2 H* → H2*", "rev-vdW-DF2": [0.34, 1.19, 0.7, 2.8, 4.3], "r²SCAN+rVV10": [0.15, 1.0, 2.8, 4.5, 5.8], "optB88-vdW": [0.44, 1.35, -1.0, 1.4, 3.2], "RPBE": [0.33, 1.31, -0.6, 1.8, 3.5], "bonds_at_the_saddle": "H–H 1.11 Å", "log10_prefactor": 13.3}, {"step": "H2* → H2(g)", "rev-vdW-DF2": [0.05, 0.05, 11.7, 11.7, 11.6], "r²SCAN+rVV10": [0.04, 0.04, 11.8, 11.7, 11.6], "optB88-vdW": [0.06, 0.06, 11.6, 11.6, 11.5], "RPBE": [-0.01, 0.0, 12.3, 12.1, 12.0], "log10_prefactor": 12.1}]}, "by_thermodynamics": {"about": "Each reactant's most favourable overall reaction by itself or with the film, whatever its rate, among the calculated solids and this network's gases, by rev-vdW-DF2's free energy at 300 °C.", "Ru(chd)(CO)3": {"reaction": "2 RuAl(s) + Ru(chd)(CO)3(g) → Al2O3(s) + 3 Ru(s) + 7 C(s) + 2 CH4(g)", "electronic energy, and free energy at 200, 300 and 400 °C with each gas at 1 bar, in eV": {"rev-vdW-DF2": [-11.37, -11.2, -11.16, -11.09], "r²SCAN+rVV10": [-12.07, -11.9, -11.85, -11.79], "optB88-vdW": [-11.87, -11.71, -11.66, -11.59], "RPBE": [-8.23, -8.06, -8.02, -7.95]}, "agreement": "The functionals agree on the sign at 300 °C, where they differ by up to 3.83 eV, or 36% of its mean size."}, "Al(CH3)3": {"reaction": "2 RuAl(s) + Al(CH3)3(g) → Ru2Al3(s) + 3/4 C(s) + 9/4 CH4(g)", "electronic energy, and free energy at 200, 300 and 400 °C with each gas at 1 bar, in eV": {"rev-vdW-DF2": [-2.11, -2.4, -2.47, -2.52], "r²SCAN+rVV10": [-2.29, -2.58, -2.64, -2.7], "optB88-vdW": [-1.95, -2.24, -2.3, -2.36], "RPBE": [-1.98, -2.27, -2.34, -2.4]}, "agreement": "The functionals agree on the sign at 300 °C, where they differ by up to 0.34 eV, or 14% of its mean size."}}, "decomposition_in_the_gas": {"method": "Single points in Gaussian bases in our DFT code, on PBE0-D3(BJ) structures, for the single steps that a search with the learned potential OrbMol-v2 found likeliest. Saddles have transition-state theory's rates, and bonds that break without one a ceiling, from rejoining at every collision. The rates are for 10 Pa of the vapour in 100 Pa of N2, and are forward ones alone, so less is lost where the products rejoin. Surfaces, chains and routes of several steps aren't counted, and can be far faster. Against 5 measured rates of silanes' and aluminium alkyls' eliminations at high pressure, the rates were off by a mean factor of 18.1 in ωB97M-V, 19.8 in PBE0-D3(BJ) and 86.0 in r²SCAN-D4. As free-energy barriers, in ωB97M-V, 8 differences between them of over 0.2 eV (0.68 on average) were 29% off, and 100% had the right sign. So ωB97M-V missed our pass mark (tenfold, with differences under 50% off and 85% right in sign). No transition metal's rate was checked, nor the slowing at low pressure. These rates aren't in the simulation.", "Ru(chd)(CO)3": {"fastest_at_400_°C": "Ru(chd)(CO)3 → Ru(chd)(CO)2 + CO", "doubts": ["A cyclic diene can pass its hydrogens to the metal and on to another ligand, or lose them as H2, in several steps, which the total lacks."], "log10 of a ceiling on the calculated channels' forward rate per second at 200, 300 and 400 °C": {"ωB97M-V": [0.9, 4.0, 5.7], "PBE0-D3(BJ)": [-1.1, 2.3, 4.6], "r²SCAN-D4": [-1.6, 1.9, 4.3], "ωB97M(2)": [-0.6, 2.7, 4.9], "CCSD(T)": [0.6, 3.7, 5.6]}}, "Al(CH3)3": {"fastest_at_400_°C": "Al(CH3)3 → Al(CH3)2 + CH3", "log10 of a ceiling on the calculated channels' forward rate per second at 200, 300 and 400 °C": {"ωB97M-V": [-21.6, -14.8, -9.9], "PBE0-D3(BJ)": [-18.9, -12.6, -8.1], "r²SCAN-D4": [-17.6, -11.4, -7.1], "ωB97M(2)": [-21.1, -14.3, -9.6], "CCSD(T)": [-20.3, -13.7, -9.0]}}}}, "simulated_growth": {"about": "Simulated every 25 °C. Growth is the metal's atoms a nm² in the last cycle, and counts from 0.15. It's unlimited, as in chemical vapour deposition, if it's over 30 or if a dose of the precursor by itself still deposits over a quarter as much after 200 to 1,900 s of it, on the shared steps, which lack any traps or routes that this cycle's add. That deposit may then still be changing, by tenfold or more. What one reactant deposits otherwise is named at about that share, and etching is a net loss of the metal. Such rates assume an endless supply of gas. Self-limited growth needn't be saturated, since the cycle may clear the residues that stop a reactant by itself. A window is where growth is self-limited, the metal's share of the deposit is within 9 at.% of the film's, the precursor doesn't go on depositing with its residues, and no foreign solid is named. One is named only if it's favoured at the end of every dose (in unlimited growth, of the precursor's), among the elements and the incomplete set of compounds, nearly all binary, that were calculated. The face also has to hold over one atom a nm² of each of its foreign elements, even if only in whole ligands, so a solid may be favoured within a window too. Of several, the one that gains most for each of its atoms is named, though another may be more stable. All four functionals put every checked deposition from a halide, a carbonyl or RuO4 too far uphill, by about half of its enthalpy's mean size, so a lack of growth, or etching, may be false even where they agree.", "doubt": "Any metal from the precursor by itself grows at this compound face's rates, though it would soon cover the face, so such growth may be false. The precursor's carbon has no sink in the model's main runs, so any that stays shuts the face, and limits the growth by assumption. A lack of deposition by the precursor alone, or a window's upper end, is therefore no sign that it's stable. In the other limit, if its carbon can also become graphite with no barrier, which may be too easy, the precursor alone first goes on depositing at 425 °C in rev-vdW-DF2. Only bare C atoms and chains become graphite, so any other fragments can jam the face, and delay that by over 100 K.", "rev-vdW-DF2": {"outcomes": {"50 to 225 °C": "no growth of RuAl, with solid C favoured", "250 to 300 °C": "no growth of RuAl, with solid Al2O3 favoured", "375 °C": "the cycles deposit an excess of the co-reactant's metal, with solid C favoured; the co-reactant by itself, from the clean face, goes on depositing its own metal", "400 °C": "unlimited growth, off the film's composition, with solid C favoured; the co-reactant by itself, from the clean face, goes on depositing its own metal", "425 to 550 °C": "unlimited growth, off the film's composition, with solid Al2O3 favoured; the co-reactant by itself, from the clean face, goes on depositing its own metal", "575 to 650 °C": "unlimited growth, off the film's composition, with solid C favoured; the co-reactant by itself, from the clean face, goes on depositing its own metal"}, "°C": [100, 150, 200, 250, 300, 350, 400], "Ru in a cycle": [0, 0, 0, 0, 0, 0.0083, 0.17], "Al in a cycle": [0, 0, 0.013, 0, 0.033, 0.36, 3.7], "Ru from the precursor alone, with no sink for its carbon": [0, 0, 0, 0, 0, 0, 0.054], "Ru from the precursor alone, if its residues can form solids, and its carbon graphite, with no barrier": [0, 0, 0, 0, 0, 0, 0.054], "atoms from Al(CH3)3 alone, in one dose after a long exposure of the clean face": [0, 0, 0.0091, 0, 0.04, 0.56, 5.3], "still_changing_in_the_last_cycle": "300 to 325 °C", "C left in broken ligands by its first dose": [0], "at_350_°C_where_the_cycles_give_no_growth": {"most_limiting_step": "Ru(CO)2* → Ru(CO)* + CO*, in the dose and purge of Al(CH3)3. Its barrier on the bare face is 2.00 eV. Made ten times faster both ways, it raises the growth a few cycles later from 0.0086 to 0.016, the most of 23 tried that pile up no residue. Over the last 20 of 200 more cycles the mean growth is 0.039 with that haste, and 0.011 without."}}, "r²SCAN+rVV10": {"°C": [100, 150, 200, 250, 300, 350, 400], "Ru in a cycle": [0, 0, 0, 0, 0, 0, 0.0051], "Al in a cycle": [0, 0, 0.0061, 0.047], "Ru from the precursor alone, with no sink for its carbon": [0, 0, 0, 0, 0, 0, 0], "Ru from the precursor alone, if its residues can form solids, and its carbon graphite, with no barrier": [0, 0, 0, 0, 0, 0, 0], "atoms from Al(CH3)3 alone, in one dose after a long exposure of the clean face": [0, 0, 0.0057, 0.041, 0.78, 8.7, 68], "still_changing_in_the_last_cycle": "250 °C", "C left in broken ligands by its first dose": [0, 0], "at_300_°C_where_the_cycles_give_no_growth": {"most_limiting_step": "Ru(CO)* → Ru* + CO*, in the dose and purge of Al(CH3)3. Its barrier on the bare face is 1.99 eV. Made ten times faster both ways, it raises the growth a few cycles later from 7.1e-08 to 7e-07, the most of 43 tried that pile up no residue. Over the last 20 of 200 more cycles the mean growth is 1.8e-06 with that haste, and 2e-07 without. It makes a bare adatom, which real growth may not need."}}, "optB88-vdW": {"outcomes": {"50 to 175 °C": "no growth of RuAl, with solid C favoured", "200 °C": "no growth of RuAl, with solid Al2O3 favoured", "225 °C": "no growth of RuAl, with solid C favoured", "250 to 325 °C": "no growth of RuAl, with solid Al2O3 favoured", "350 to 375 °C": "no growth of RuAl, with solid Al2O3 favoured; the co-reactant by itself, from the clean face, goes on depositing its own metal", "400 to 525 °C": "unlimited growth, off the film's composition, with solid Al2O3 favoured; the co-reactant by itself, from the clean face, goes on depositing its own metal", "550 to 575 °C": "unlimited growth, off the film's composition, with solid Al2O3 favoured; a dose converts or removes nearly all of the main solid within reach, so the amounts may depend on that assumed depth; the co-reactant by itself, from the clean face, goes on depositing its own metal", "600 to 650 °C": "unlimited growth, off the film's composition, with solid C favoured; the co-reactant by itself, from the clean face, goes on depositing its own metal"}, "°C": [100, 150, 200, 250, 300, 350, 400], "Ru in a cycle": [0, 0, 0, 0, 0, 0.011], "Al in a cycle": [0, 0, 0.013, 0, 0.021, 2.9], "Ru from the precursor alone, with no sink for its carbon": [0, 0, 0, 0, 0, 0, 0.065], "Ru from the precursor alone, if its residues can form solids, and its carbon graphite, with no barrier": [0, 0, 0, 0, 0, 0, 0.065], "atoms from Al(CH3)3 alone, in one dose after a long exposure of the clean face": [0, 0, 0.0087, 0, 0.01, 0.31, 3.1], "still_changing_in_the_last_cycle": "300 °C", "C left in broken ligands by its first dose": [0], "at_375_°C_where_the_cycles_give_no_growth": {"most_limiting_step": "Ru(CO)2* → Ru(CO)* + CO*, in the dose and purge of Al(CH3)3. Its barrier on the bare face is 1.98 eV. Made ten times faster both ways, it raises the growth a few cycles later from 0.058 to 0.14, the most of 20 tried that pile up no residue. Over the last 20 of 200 more cycles the mean growth is 0.16 with that haste, and 0.06 without."}}, "RPBE": {"°C": [100, 150, 200, 250, 300, 350, 400], "Ru in a cycle": [0, 0, 0, 0, 0, 0, 0], "Al in a cycle": [0, 0, 0, 0.024, 0.06, 0.092, 0.12], "Ru from the precursor alone, with no sink for its carbon": [0, 0, 0, 0, 0, 0, 0], "Ru from the precursor alone, if its residues can form solids, and its carbon graphite, with no barrier": [0, 0, 0, 0, 0, 0, 0], "atoms from Al(CH3)3 alone, in one dose after a long exposure of the clean face": [0, 0, 0, 0.021, 0.059, 0.11, 0.18], "still_changing_in_the_last_cycle": "325 to 475 °C", "C left in broken ligands by its first dose": [0, 0, 0, 0, 0, 0, 0]}, "rev-vdW-DF2, if every adsorbate crowds every other": {"50 to 250 °C": "no growth of RuAl, with solid C favoured", "275 to 325 °C": "no growth of RuAl, with solid Al2O3 favoured", "350 °C": "no growth of RuAl, with solid Al2O3 favoured; the co-reactant by itself, from the clean face, goes on depositing its own metal", "375 to 400 °C": "the cycles deposit an excess of the co-reactant's metal, with solid C favoured; the co-reactant by itself, from the clean face, goes on depositing its own metal", "425 to 575 °C": "unlimited growth, off the film's composition, with solid Al2O3 favoured; the co-reactant by itself, from the clean face, goes on depositing its own metal", "600 to 650 °C": "unlimited growth, off the film's composition, with solid C favoured; the co-reactant by itself, from the clean face, goes on depositing its own metal"}}, "one_simulated_cycle": {"about": "Cycle 100 of rev-vdW-DF2's simulation at 400 °C, on each nm². Only the largest amounts are given.", "doses": [{"dose": "Ru(chd)(CO)3", "gases_given_off_less_taken_up": {"CO(g)": 0.28, "Ru(chd)(CO)3(g)": -0.17, "C6H6(g)": 0.12, "H2(g)": 0.12, "chd(g)": 0.051}, "left_after_its_purge": {"Al*": 8.5, "Ru(CO)2*": 2.8, "Ru(CO)*": 1.3}, "change_in_solids": {"Al(s)": -0.22, "RuAl6(s)": 0.022}}, {"dose": "Al(CH3)3", "gases_given_off_less_taken_up": {"CH3(g)": 11, "Al(CH3)3(g)": -3.7, "CO(g)": 0.23, "H2(g)": 0.12, "CH4(g)": 0.089, "C2H2(g)": 0.08}, "left_after_its_purge": {"Al*": 8.5, "Ru(CO)2*": 2.6, "Ru(CO)*": 1.3}, "change_in_solids": {"Al(s)": 3.1, "RuAl6(s)": 0.077}}]}, "simulated_window_up_to_400_°C": {"rev-vdW-DF2": "none", "r²SCAN+rVV10": "none", "optB88-vdW": "none", "RPBE": "none", "agreement": "No functional has one.", "rev-vdW-DF2, if every adsorbate crowds every other": "none"}}